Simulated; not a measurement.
{"formula": "K3AlF6", "space_group": "I4/m", "property": "a structure, formation energy and energy above competing phases from up to four learned potentials", "method": {"name": "a look by learned potentials, starting from the crystal as relaxed in r²SCAN", "program": "UPET 0.3.1; MACE 0.3.16; ASE 3.30", "run_in": "the learned potential PET-MAD", "as_run": ["Learned potentials relaxed the crystal again, with its symmetry kept, so the structure and all values here come from their relaxations and not from DFT's. They give no moments and no gap. This is PET-MAD's structure."], "in_general": "Up to four learned potentials, and not DFT, relax the crystal, its elements and its likeliest competing phases: PET-MAD 1.6 and PET-OMATPES, which learned r²SCAN, and PET-OMat and MACE-MPA-0, which learned PBE. The first that suits it gives the values. None has dispersion or tells magnetic orders apart. For nine in ten dense, nonmagnetic crystals, volume was within 1% of r²SCAN's, and energy above competing phases within 25 meV per atom. ASE relaxes each structure, and our own scripts compare their energies. A gas is taken as a solid, with a fixed correction to r²SCAN's gas in the potentials that learned that functional.", "caveats": ["This is β-K₃AlF₆, which is stable only when hot. The form at room temperature is a far larger superstructure, with other rotations of the AlF₆ octahedra."]}, "notes": ["potential | learned from | space group | volume (Å³ per atom) | formation energy (eV per atom) | height above the lowest mixture (meV per atom) | height above the formula's lowest other listed structure (meV per atom)", "Fixed settings of the potentials' relaxations of a crystal and its competing phases, unless a run says otherwise: BFGS moves the atoms and the cell together, in steps of up to 0.15 Å, until the forces are under 0.003 eV/Å or ten energies in a row lie within 0.04 meV per atom. It stops after 300 steps, or fewer in a cell of over 20 atoms, and has then settled only if its energy moved by under 2 meV per atom in the last fifth of those steps."], "values": {"volume_in_a_learned_potential_at_its_own_relaxed_structure_in_Å³_per_atom": 15.03, "formation_energy_in_a_learned_potential_at_its_own_relaxed_structures_in_eV_per_atom": -3.456, "energy_above_competing_phases_in_a_learned_potential_at_its_own_relaxed_structures_in_meV_per_atom": -25}, "structure": {"cell": {"a": 13.263, "c": 8.573}, "sites": [["K", "2a", 0, 0, 0], ["K", "4d", 0, 0.5, 0.25], ["K", "8h", 0.2373, 0.4108, 0], ["K", "16i", 0.1044, 0.2172, 0.228], ["Al", "2b", 0, 0, 0.5], ["Al", "8h", 0.0925, 0.696, 0], ["F", "4e", 0, 0, 0.2908], ["F", "8h", 0.0364, 0.3529, 0], ["F", "8h", 0.0405, 0.8208, 0], ["F", "8h", 0.1416, 0.571, 0], ["F", "8h", 0.2195, 0.7495, 0], ["F", "8h", 0.3763, 0.5619, 0], ["F", "16i", 0.0938, 0.6976, 0.2125]], "relaxed_in": "r²SCAN", "starting_structure": "a calculated one from the Materials Project"}, "notes_on_the_results": {"notes": ["Learned potentials relaxed the crystal again, with its symmetry kept, so the structure and all values here come from their relaxations and not from DFT's. They give no moments and no gap. This is PET-MAD's structure.", "Relaxed K₃AlF₆: space group I4/m, 50 atoms in the primitive cell, 15.03 Å³ per atom, 2.85 g/cm³", "{\"group\": \"I4/m\", \"cell\": {\"a\": 13.241, \"c\": 8.575}, \"sites\": [[\"K\", \"2a\", 0, 0, 0], [\"K\", \"4d\", 0, 0.5, 0.25], [\"K\", \"8h\", 0.2374, 0.4113, 0], [\"K\", \"16i\", 0.1052, 0.2164, 0.2273], [\"Al\", \"2b\", 0, 0, 0.5], [\"Al\", \"8h\", 0.0923, 0.6958, 0], [\"F\", \"4e\", 0, 0, 0.2906], [\"F\", \"8h\", 0.0374, 0.3517, 0], [\"F\", \"8h\", 0.0419, 0.8216, 0], [\"F\", \"8h\", 0.1403, 0.5703, 0], [\"F\", \"8h\", 0.2204, 0.7482, 0], [\"F\", \"8h\", 0.3761, 0.5618, 0], [\"F\", \"16i\", 0.094, 0.6978, 0.2125]]}", "Neighbours: K1 has 6 F (4 at 2.43 and 2 at 2.49 Å) [KF₆ octahedron]. K2 has 12 F (4 at 2.92, 4 at 2.95 and 4 at 2.99 Å) [KF₁₂ cuboctahedron]. K3 has 7 F at 2.47 to 2.76 Å [distorted KF₇ pentagonal bipyramid]. K4 has 11 F at 2.70 to 3.23 Å. Al1 and Al2 have 6 F at 1.78 to 1.83 Å [AlF₆ octahedron]. F1 and F4 have 1 Al at 1.78 to 1.80 Å and 5 K (1 at 2.47 to 2.49 and 4 at 2.99 to 3.23 Å). F2 has 1 Al at 1.83 Å and 5 K (1 at 2.76, 2 at 2.80 and 2 at 2.95 Å). F3 has 1 Al at 1.79 Å and 5 K (1 at 2.43, 2 at 2.80 and 2 at 3.17 Å). F5 has 1 Al at 1.83 Å and 5 K (1 at 2.53, 2 at 2.75 and 2 at 3.12 Å). F6 has 1 Al at 1.83 Å and 4 K (3 at 2.70 and 1 at 2.71 Å). F7 has 1 Al at 1.82 Å and 5 K (1 at 2.52 and 4 at 2.84 to 3.07 Å). The shortest K–Al distance is 3.46 Å and K–K 3.53 Å.", "PET-MAD | r²SCAN | I4/m | 15.03 | −3.456 | −25 | −5", "PET-OMATPES | r²SCAN | I4/m | 15.00 | −3.474 | −27 | −2", "PET-OMat | PBE | I4/m | 16.03 | −3.161 | −29 | 3", "MACE-MPA-0 | PBE | I4/m | 16.02 | −3.158 | −35 | 1", "Each potential's energies are on its own scale. It relaxed the elements too, and the listed phases that were likeliest to compete: 3 compounds of other formulas and 2 other structures of this formula. In PET-MAD the energy above these competing phases is −25 meV per atom, which is the height above the mixture.", "In each potential, the lowest mixture is 80% K₂AlF₅ (structure by analogy, space group Pnma) and 20% KF (from the Materials Project, space group Fm-3m), by atoms. In each potential, the formula's lowest other listed structure is K₃AlF₆ (structure by analogy, space group P2_1/c).", "Relaxing the crystal took 11 steps in PET-MAD, 11 steps in PET-OMATPES (from PET-MAD's result), 33 steps in PET-OMat and 20 steps in MACE-MPA-0."]}, "run_times": {"this_calculation": ["The learned potentials MACE-MPA-0, PET-MAD, PET-OMat and PET-OMATPES, relaxation in each, 11 runs: from 13 s (2 atoms) to 52 s (50 atoms) on 4 vCPUs, summing to 6.3 min."]}}